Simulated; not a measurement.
{"material": "amorphous Si₀.₉Al₀.₁N₁.₃ on Ga₂AsSb", "family": "amorphous insulators on silicon, germanium and other cubic channels", "design": {"channel": "Ga2AsSb", "host": "Si", "guest": "Al", "share": 0.1, "nitrogen": 1}, "what": "band alignment of amorphous Si₀.₉Al₀.₁N₁.₃ and Ga₂AsSb(001), as the mean of 10 stacks", "method": "A stack is periodic, with two abrupt interfaces on Ga₂AsSb(001), and has no native oxide, interlayer, hydrogen or fixed charge. Both of the channel's faces end in Ga. The insulator has just enough extra anions to take the electrons of the faces' cut bonds. The channel is an unstrained, ordered cell of eight atoms, and not a random alloy. The insulator was melted and quenched between the faces by the learned potential PET-MAD, with every mass set to 25 u, under restraints that keep the channel whole, its back bonds free of anions, the anions apart and the film unpolarised. Then r²SCAN relaxed it for up to about eight steps at one k-point, with the channel's inner planes held, and lined up the two sides by the potentials at their atoms. The insulator's edges are medians over 6 cells of the glass alone, which PET-MAD quenched and r²SCAN relaxed. They are from PBE0 with 1/ε∞ of exact exchange, in one snapshot of PET-MAD's zero-point and 300 K vibrations. The channel's edges are HSE06's at r²SCAN's lattice, with the valence edge raised as spin–orbit coupling raises r²SCAN's. The code is our DFT code, but for the channel's lattice and spin–orbit shift and the glass's ε∞, which are VASP's. The optical permittivity is from r²SCAN in VASP.", "check_against_measurements": {"summary": "This method failed its check, against internal photoemission from one group on 12 channels and photoemission from seven groups on silicon. Between channels, a change in the insulator's conduction edge over the channel's valence edge was 0.68 eV off (root mean square), where 0.5 was allowed and predicting no change gives 0.70. A change of insulator was 0.69 eV off for electrons, against 0.64, and 0.87 for holes, against 0.92. Without silica, both were about twice as far off as predicting no change. Against internal photoemission, the conduction edges of insulators other than silica lay 0.5 eV too low on silicon, on average, and 0.5 eV too high on germanium. Barriers for holes were 0.7 eV too high on average, and Al₂O₃'s and HfO₂'s on silicon 0.9 to 2.3 eV too high. Nine of the alloy channels weren't compared, SiGe among them. The channel's gap, which the barrier for electrons subtracts, is unchecked, as are the density, the permittivity and the bonds.", "properties": {}}, "caveats": ["The potential feels no long-range field, and it sets where the ions near the interface end up, and so the interface's dipole. Melting eight pairs again in r²SCAN moved their mean barriers by up to 0.7 eV, and the standard errors leave that out.", "A stack has a gap if r²SCAN gives it over 0.3 eV at its one k-point. The others are averaged in, and the mean is unsound if they are the majority.", "By our own rule, a cell is partly crystallised if its cations' strongest Bragg peak is over half a perfect crystal's. Glassy ones have 0.15 to 0.4 of it, and some lie between.", "The hybrid's gaps of these glasses can miss those of real films by about 2 eV either way. Silica's is 9.9 eV against a measured 8.9 (Afanas'ev and Stesmans, 2000)."], "percent_of_stacks_with_a_gap": 60.0, "channel_gap_ev": 0.405, "values": {"electron_barrier_ev": 2.517, "hole_barrier_ev": 1.819, "insulator_gap_ev": 4.741, "density_g_cm3": 2.785, "optical_permittivity": 3.9}, "standard_errors_of_sampling": {"electron_barrier_ev": 0.221, "hole_barrier_ev": 0.214, "insulator_gap_ev": 0.074, "density_g_cm3": 0.034, "optical_permittivity": 0.044}, "standard_deviation_between_stacks_ev": 0.654, "with_the_glass_edges_from": {"r2scan": {"electron_barrier_ev": 2.095, "hole_barrier_ev": 0.788}, "hse06": {"electron_barrier_ev": 2.332, "hole_barrier_ev": 1.447}, "dielectric_dependent_pbe0_at_rest": {"electron_barrier_ev": 2.72, "hole_barrier_ev": 1.89}}, "partly_crystallised_but_counted_with_the_rest": {"stacks": "0 of 10", "cells_of_the_glass": "0 of 6"}, "definitions": "The barrier for holes is the channel's valence edge less the insulator's, and that for electrons is the insulator's conduction edge less the channel's. By our own rule, the glass's valence edge passes over one filled level for every 20 anions, which in oxides usually puts it 0.2 to 0.7 eV under the highest, and with nitrogen can put it further. Its conduction edge passes over up to as many empty levels that are spread over fewer than ten atoms.", "run_times": ["r²SCAN and HSE06 on the channel's crystal in our DFT code (8 atoms): 91 s on 16 vCPUs (AMD EPYC).", "melt, quench and vibrations of the glass with PET-MAD, 6 runs (131 atoms): 1,105 to 1,220 s each on 4 vCPUs (Intel Xeon).", "r²SCAN relaxation of the glass in our DFT code, 6 runs (131 atoms): 86 to 969 s each on 16 vCPUs (AMD EPYC, Intel Xeon).", "levels of the glass in our DFT code, once with HSE06 and twice with dielectric-dependent PBE0, 6 runs (131 atoms): 149 to 343 s each on 16 vCPUs (AMD EPYC, Intel Xeon).", "melt and quench of the insulator on the channel with PET-MAD, 10 runs (280 atoms): 1,093 to 2,059 s each on 16 vCPUs (AMD EPYC).", "r²SCAN relaxation of the stack in our DFT code, 10 runs (280 atoms): 195 to 522 s each on 16 vCPUs (AMD EPYC, Intel Xeon)."]}